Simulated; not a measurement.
{"formula": "Yb2Co12P7", "space_group": "P-6", "property": "plasma frequency and Fermi velocity", "method": {"name": "r²SCAN", "program": "The DFT code and BoltzTraP2 26.3.1", "known_error": "In our tests on 28 metals, its plasma frequencies missed the measured ones by 13% in the median and were mostly too high, most of all in the magnets Fe and FeSn, at 1.7 and 2.6 times the measured."}, "notes": ["BoltzTraP2 interpolated the bands from 280 irreducible k-points. The sums over the Fermi surface are at 300 K, without spin–orbit coupling. The plasma frequency is Drude's, unscreened. All electrons are taken to have one mean free path λ, which isn't calculated. Correlations that make electrons heavier are left out.", "These are the figures of the magnetic order that is given, and can change much with that order.", "The remaining notes are on the crystal's structure and ground state.", "r²SCAN binds trivalent Yb too weakly, by about 0.6 eV for each Yb atom beyond its usual error, and divalent YbCl₂ by 0.4, in our tests against measurement. It also puts Yb's filled 4f levels too high, which narrows the gap of a compound of divalent Yb or closes it.", "r²SCAN can give a metal moments that are too large, or that the real one lacks, and can choose the wrong order."], "caution": "The crystal's structure or ground state is in some doubt; see the notes after the results.", "structure": {"cell": {"a": 8.9, "c": 3.588}, "sites": [["Yb", "1a", 0, 0, 0], ["Yb", "1d", "1/3", "2/3", 0.5], ["Co", "3j", 0.0934, 0.3909, 0], ["Co", "3j", 0.3931, 0.2167, 0], ["Co", "3k", 0.0513, 0.7649, 0.5], ["Co", "3k", 0.5459, 0.1225, 0.5], ["P", "1e", "2/3", "1/3", 0], ["P", "3j", 0.0808, 0.6339, 0], ["P", "3k", 0.2612, 0.0432, 0.5]], "relaxed_in": "r²SCAN", "starting_structure": "a measured one from the Crystallography Open Database"}, "values": {"plasma_frequency_eV": 1.34, "rms_fermi_velocity_1e5_m_per_s": 1.39, "resistivity_times_mean_free_path_1e-16_ohm_m2": 44.2, "lowest_plasma_frequency_eV": 0.99, "highest_plasma_frequency_eV": 1.85, "resistivity_times_mean_free_path_along_best_axis_1e-16_ohm_m2": 24.7, "resistivity_times_mean_free_path_along_worst_axis_1e-16_ohm_m2": 73.0, "spin_polarisation_of_current_percent": 38}, "ground_state": {"method": "r²SCAN", "program": "dft", "energy_above_hull_meV_per_atom": 0, "magnetic_order": "ferromagnetic"}, "notes_on_the_results": {"notes": ["The plasma frequency is 0.99 eV in the ab plane and 1.85 along c, with a root mean square of 1.34.", "The resistivity times λ is 73.0 × 10⁻¹⁶ Ω m² in the ab plane and 24.7 along c, with a harmonic mean of 44.2.", "The mean plasma frequency is 1.11 eV for the majority spin and 0.74 eV for the minority spin, which add in squares. In these sums the two spins have 0.33 and 0.08 states per eV and atom, with root-mean-square velocities of 1.29 and 1.74 × 10⁵ m/s. With one relaxation time, the current's spin polarisation is 38%, in favour of the majority spin.", "The remaining notes are on the crystal's structure and ground state.", "Spin–orbit coupling takes the ground state's density of states at the Fermi level from 0.46 to 0.76 per eV per atom. So large a change may come from a sharp peak, and is then unreliable."]}, "run_times": {"this_property": ["r²SCAN single point with band energies, 7 runs (21 atoms, 504 k-points, spin-polarised): from 64 s (bands at 42 k-points) to 3.0 min (bands at 120 k-points) on 16 vCPUs, summing to 14 min.", "BoltzTraP2, band interpolation and Boltzmann transport, 3 runs (21 atoms, 34 bands): from 7 s (42 irreducible k-points) to 8 s (280 irreducible k-points) on 4 vCPUs (Intel Xeon), summing to 22 s.", "Together these used 3.9 vCPU-hours."]}}